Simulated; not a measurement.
{"formula": "Mg5Sn4Bi", "space_group": "P4/mmm", "property": "Bader charges", "method": {"name": "r²SCAN, with Bader's analysis of the density", "program": "our DFT code", "known_error": "In our tests on over 100 crystals, our DFT code's and VASP's mean charges of an element differed by 0.01 e in the median, and by about 0.3 e at most, in perchlorates, where our DFT code's match a calculation with all the electrons."}, "notes": ["Sites are numbered by element in the order of the structure's list, and are given only where an element's atoms differ by 0.05 e or more.", "A Bader charge is not an oxidation state: in a salt it's usually smaller, and in an alloy it also counts how the atoms share the space.", "Our own script averages the atoms' charges, and gives any maximum of the density on a bond between two like atoms of a non-metal or metalloid to those atoms.", "Electrons between the atoms, as in an electride, count as an atom's unless the density has a maximum there.", "The values leave out spin–orbit coupling.", "The remaining notes are on the crystal's structure and ground state.", "r²SCAN puts grey tin, the reference for Sn, about 0.1 eV per atom too far below white tin, the metal (against the real difference in Mehl et al., arXiv:2010.07168). So a metal's formation energy can be about 0.1 eV too high for each Sn atom, as our fit to measured intermetallics also finds, with a wide scatter. That changes its energy above the hull only where elemental Sn is a competing phase."], "values": {"mean_charges_e": {"Mg": 1.46, "Sn": -1.51, "Bi": -1.27}, "charges_of_unlike_sites_e": {"Sn1": -1.48, "Sn2": -1.54}, "mean_basin_volumes_Å3": {"Mg": 8.2, "Sn": 39.8, "Bi": 41.0}}, "structure": {"cell": {"a": 3.373, "c": 21.204}, "sites": [["Mg", "1a", 0, 0, 0], ["Mg", "2g", 0, 0, 0.1971], ["Mg", "2g", 0, 0, 0.3929], ["Sn", "2h", 0.5, 0.5, 0.0986], ["Sn", "2h", 0.5, 0.5, 0.296], ["Bi", "1d", 0.5, 0.5, 0.5]], "relaxed_in": "r²SCAN", "starting_structure": "a calculated one from the Alexandria database"}, "ground_state": {"method": "r²SCAN", "program": "our DFT code", "energy_above_hull_meV_per_atom": 149, "magnetic_order": "none"}, "run_times": {"this_property": ["Our DFT code, r²SCAN single point with Bader charges (10 atoms, 484 k-points): 30 s on 4 vCPUs (AMD EPYC)."]}}